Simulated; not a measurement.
{"formula": "Ca4BiTe2I", "space_group": "I4/mmm", "property": "refractive index and optical absorption", "method": {"name": "r²SCAN with spin–orbit coupling, by independent particles, with the shift that would give HSE06's gap without the coupling, and without excitons, local fields or phonons", "program": "dft", "known_error": "In our tests it missed 15 measured gaps of compounds of Tl, Pb or Bi by 0.4 eV on average, mostly too low, and eight refractive indices were 4% too high."}, "notes": ["Each transition is smeared by 0.1 eV, which limits how well an onset is placed.", "The remaining notes are on the crystal's structure and ground state.", "Without spin–orbit coupling, the gap in r²SCAN+rVV10 of a compound of Pb, Bi or Po can be far wider than the real one, as it is in PbTe and Bi₂Te₃.", "With spin–orbit coupling a gap in r²SCAN+rVV10 is usually too narrow, so it needn't be nearer the real one than the gap without."], "caution": "Some of these results are doubtful; see the notes after them.", "values": {"refractive_index_at_long_wavelengths": 2.61, "electronic_permittivity": 6.84, "refractive_index_at_589_nm": 2.94, "refractive_index_at_589_nm_by_polarisation": {"across c": 2.96, "along c": 2.91}, "birefringence_at_long_wavelengths": 0.019, "birefringence_at_589_nm": 0.045, "abbe_number": null, "onset_of_direct_absorption_at_1_per_μm_eV": 1.5, "onset_above_band_gap_eV": 0.2, "onset_of_direct_absorption_at_10_per_μm_eV": 2.55, "direct_absorption_at_589_nm_per_μm": 6.4, "efficiency_of_an_ideal_solar_cell_0.5_μm_thick_by_direct_absorption_percent": 27.3}, "structure": {"cell": {"a": 6.381, "c": 12.937}, "sites": [["Ca", "4c", 0, 0.5, 0], ["Ca", "4e", 0, 0, 0.2368], ["Bi", "2a", 0, 0, 0], ["Te", "4d", 0, 0.5, 0.25], ["I", "2b", 0, 0, 0.5]], "relaxed_in": "r²SCAN+rVV10", "starting_structure": "a calculated one from the Alexandria database"}, "ground_state": {"method": "r²SCAN+rVV10", "program": "dft", "energy_above_hull_meV_per_atom": 16, "magnetic_order": "none"}, "notes_on_the_results": {"notes": ["Every transition is moved up by 0.34 eV, which without the coupling would make the least direct gap 1.67 eV, as in HSE06. The coupling narrows r²SCAN's least direct gap by 0.37 eV, to 0.96 eV, which the shift makes 1.30 eV. It narrows r²SCAN's band gap by 0.37 eV, and the same change turns the 1.67 eV in HSE06 into 1.30 eV.", "Some polarisation reaches 1 per μm at 1.43 eV, and at 1.60 eV all of them do, a spread of 0.17 eV. By axis, it is first reached at 1.60 eV across c and 1.43 eV along c.", "Up to 8 eV, the mean ε₂, smoothed by 0.1 eV, has a peak of 8.5 at 5.7 eV.", "Light of 589 nm lies above the direct gap, so the index there is the real part of a complex one, which we haven't tested and which can change fast with the wavelength. The mean index rises by 0.0869 from 656 to 486 nm, for an Abbe number of 22.3, which doesn't count, since the crystal absorbs at or near those wavelengths.", "Sunlight (AM1.5G) offers 35.9 mA/cm² above the band gap of 1.30 eV, of which a film 500 nm thick on a mirror, with no reflection at its front, absorbs 29.7. With only the radiative loss of a perfect absorber with that gap, a film's efficiency would be 27.3%.", "Without the coupling, by the same functional and shift, absorption would reach 1 per μm at 1.86 eV, which is 0.19 eV above its band gap of 1.67 eV; the spread between polarisations would be 0.17 eV; at 589 nm the absorption would be 3.4 per μm and the index 2.98; a film's efficiency would be 23.2%."]}, "run_times": {"this_property": ["r²SCAN single point, 2 runs (8 atoms): 8 s (32 k-points) and 15 s (147 k-points) on 4 vCPUs (Intel Xeon).", "r²SCAN single point with band energies, 2 runs (8 atoms, 32 k-points): 6 s (bands at 6 k-points) and 18 s (bands at 39 k-points) on 4 vCPUs (Intel Xeon).", "HSE06 single point with band energies (8 atoms, 75 k-points, bands at 2 k-points): 21 s on 16 vCPUs (Intel Xeon).", "r²SCAN+SOC single point with band energies (8 atoms, 32 k-points, with a search for the band edges over many further k-points): 12 s on 16 vCPUs (Intel Xeon).", "r²SCAN+SOC single point with independent-particle optics (8 atoms, 245 k-points, 6,615-point k-mesh for the optics, 236 bands): 13 min on 16 vCPUs (Intel Xeon).", "r²SCAN single point with independent-particle optics (8 atoms, 245 k-points, 6,615-point k-mesh for the optics, 118 bands): 60 s on 16 vCPUs (Intel Xeon).", "r²SCAN single point with independent-particle optics (8 atoms, 75 k-points, 118 bands, k·p interpolation between the k-points): 68 s on 4 vCPUs (Intel Xeon).", "Together these used 4.1 vCPU-hours."]}}